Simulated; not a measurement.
{"formula": "Ni2As2O7", "space_group": "C2/m", "property": "band gap and magnetic moments under pressure", "method": {"name": "r²SCAN+U (U = 2.4 eV on Ni), from cells of slightly less and more volume with the shape and atoms relaxed, at 0 K", "program": "dft", "known_error": "In our tests of r²SCAN on nine mostly stiff crystals without moments, the gap's dE/d ln V was on average 1.0 eV from the measured one and its dE/dP 7 meV per GPa, though a soft crystal's error per GPa can be many times that, and those tests say nothing of a magnet's slopes."}, "notes": ["The remaining notes are on the crystal's structure and ground state.", "A real form can lie above another if it is made at high pressure or temperature. DFT can also misrank two forms, as r²SCAN puts rutile above anatase, and hcp Co above bcc.", "In our tests on oxides of divalent Mn or Ni, the gap in r²SCAN with a U was mostly too narrow, by up to 1.8 eV.", "r²SCAN+U can choose the wrong magnetic order, or give one to a crystal that really has none."], "structure": {"cell": {"a": 6.466, "b": 8.506, "c": 4.752, "beta": 101.93}, "sites": [["Ni", "4g", 0, 0.3123, 0], ["As", "4i", 0.2381, 0, 0.4014], ["O", "2c", 0, 0, 0.5], ["O", "4i", 0.402, 0, 0.7286], ["O", "8j", 0.2385, 0.1668, 0.2131]], "relaxed_in": "r²SCAN+U (U = 2.4 eV on Ni)", "starting_structure": "a calculated one from the Materials Project"}, "values": {"gap_slope_with_pressure_meV_per_GPa": 23.5, "gap_slope_with_log_volume_eV": -3.07, "least_direct_gap_slope_with_log_volume_eV": -3.77, "log_moment_slope_with_log_volume": 0.05, "hydrostatic_bulk_modulus_GPa": 131}, "ground_state": {"method": "r²SCAN+U", "program": "dft", "energy_above_hull_meV_per_atom": 34, "band_gap_eV": 3.52, "magnetic_order": "antiferromagnetic"}, "notes_on_the_results": {"notes": ["With 2% less and more volume (steps of 0.02 in ln V), and the shape and atoms relaxed, in the same magnetic order, the pressure changes by +2.72 and −2.50 GPa, which is a bulk modulus of 131 GPa. Each 1% of volume changes a by 0.41%, b by 0.41% and c by 0.24%, and the angles too.", "The r²SCAN+U gap changes by +59 meV when squeezed and by −64 meV when stretched, so dE/d ln V is −3.07 eV and dE/dP is 23.5 meV per GPa.", "The least direct gap changes by +73 meV when squeezed and by −78 meV when stretched, so its dE/d ln V is −3.77 eV and its dE/dP is 28.9 meV per GPa.", "The integral of the spin density's size, which is 0.35 μB per atom, changes by −0.10% when squeezed and by +0.09% when stretched, so d ln m/d ln V is 0.05.", "The remaining notes are on the crystal's structure and ground state.", "Another structure of this formula, a measured one (COD 2104873) in space group P1, lies 9 meV per atom below the crystal."]}, "run_times": {"this_property": ["r²SCAN+U relaxation in a fixed cell, 7 runs (22 atoms, 144 k-points, spin-polarised): from 19 s (2 steps) to 37 s (6 steps) on 16 vCPUs (AMD EPYC), summing to 3.5 min.", "r²SCAN+U single point with band energies, 3 runs (22 atoms, 144 k-points, bands at 53 k-points, spin-polarised): 20 to 23 s each on 16 vCPUs (AMD EPYC), summing to 66 s.", "Together these used 73 vCPU-minutes."]}}